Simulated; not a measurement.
{"formula": "Mn2NiCuN", "space_group": "P4/mmm", "property": "electric field gradients and quadrupole couplings", "method": {"name": "r²SCAN", "program": "dft", "known_error": "In our tests on 74 crystals, none a known magnet or with a U, 83 quadrupole couplings lay typically 10% from the measured ones, but small ones can be far off, and in four salts with nearly degenerate d orbitals Fe's Mössbauer splittings were mostly 1.6 to 3 times too large."}, "notes": ["The gradients are for atoms at rest. Vzz is the tensor's principal value of largest size. A coupling is the size of eQVzz/h, for the isotope's tabulated quadrupole moment Q (Stone, IAEA, INDC(NDS)-0833, 2021).", "The gradients are those of the magnetic state, whose order, uneven filling of the orbitals or slight distortion can give a site a gradient or an asymmetry that the structure's symmetry forbids. Where it makes a site's atoms differ, the largest is given. An NQR line leaves out the hyperfine field of that order, which would split it.", "The remaining notes are on the crystal's structure and ground state.", "r²SCAN can give a metal moments that are too large, or that the real one lacks, and can choose the wrong order.", "r²SCAN's large moments on Mn made several metals' volumes over 5% too large in our tests."], "caution": "Some of these results are doubtful; see the notes after them.", "values": {"sites": {"Mn": {"Vzz_1e21_V_per_m2": -8.5, "asymmetry": 0.19, "isotope": "55Mn", "quadrupole_coupling_size_MHz": 67.8, "highest_NQR_line_MHz": 20.2}, "Ni": {"Vzz_1e21_V_per_m2": null}, "Cu": {"Vzz_1e21_V_per_m2": -0.63, "asymmetry": 0.0, "Vzz_axis": "along c", "isotope": "63Cu", "quadrupole_coupling_size_MHz": 3.36, "highest_NQR_line_MHz": 1.68}, "N": {"Vzz_1e21_V_per_m2": 1.11, "asymmetry": 0.0, "isotope": "14N", "quadrupole_coupling_size_MHz": 0.547, "highest_NQR_line_MHz": 0.411}}}, "structure": {"cell": {"a": 3.913, "c": 3.727}, "sites": [["Mn", "2e", 0, 0.5, 0.5], ["Ni", "1a", 0, 0, 0], ["Cu", "1c", 0.5, 0.5, 0], ["N", "1b", 0, 0, 0.5]], "relaxed_in": "r²SCAN", "starting_structure": "a calculated one from the Alexandria database"}, "ground_state": {"method": "r²SCAN", "program": "dft", "energy_above_hull_meV_per_atom": 68, "magnetic_order": "antiferromagnetic"}, "notes_on_the_results": {"notes": ["In 10²¹ V/m², Vzz comes out as −0.05 (asymmetry 0.00) at Ni. That isn't given as a value, since it changes much with the k-points.", "At Cu, a coarser mesh of k-points changes the gradient by 8%.", "By Löwdin's projections, Cu's d orbitals hold 9.77 electrons, and dxy + dx²−y² − (dxz + dyz)/2 − dz² is +0.03, with z along the axis of Vzz. These counts move charge from anions to cations, so they compare only between sites with like neighbours, and to about 0.03 electron. A positive imbalance makes Vzz more positive, but uneven p orbitals, which aren't counted, often outweigh it.", "At Mn and N, a coarser mesh of k-points may change the gradient by up to a quarter, or by 0.04 × 10²¹ V/m² where it is small."]}, "run_times": {"this_property": ["r²SCAN single point with electric field gradients, 2 runs (10 atoms, spin-polarised): 25 s (1,536 k-points) and 34 s (3,388 k-points) on 16 vCPUs (AMD EPYC).", "r²SCAN single point (10 atoms, 810 k-points, spin-polarised): 1.8 min on 4 vCPUs (Intel Xeon).", "Together these used 23 vCPU-minutes."]}}